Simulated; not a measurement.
{"formula": "Rb3Rh2Br9", "space_group": "P6_3/mmc", "property": "relaxed structure and formation energy", "method": {"name": "r²SCAN+rVV10", "program": "dft"}, "notes": ["A learned potential took the relaxation's first steps, and DFT finished it. No distortion of lower symmetry was looked for, except any that an order of spins or orbitals brings, so the crystal may be unstable against one.", "The hull is built from a list of measured and predicted phases of these elements, in the same method. Most of those were relaxed by a learned potential and then loosely by DFT, which in a few left the potential's cell as it was.", "In our tests the cohesive energies of 22 transition metals missed by 0.4 eV per atom on average, and a compound carries its elements' errors in proportion.", "A label such as Rb1 counts that element's sites, in the structure's order.", "The formation energy is relative to bcc Rb, fcc Rh and solid Br₂.", "Our list of phases has no other structure of this formula, so none was compared.", "In our tests on compounds of Rh, Ir, Pd, Pt or Au with oxygen or a halogen, the gap in r²SCAN+rVV10 was typically 30 to 50% narrower than HSE06's, which may itself be too wide."], "values": {"formation_energy_eV_per_atom": -1.204, "energy_above_hull_meV_per_atom": 0, "cohesive_energy_eV_per_atom": 3.17, "band_gap_eV": 1.39, "gap_is_direct": true, "least_direct_gap_eV": 1.39, "density_g_per_cm3": 4.67, "volume_Å3_per_atom": 30.03, "magnetic_order": "none", "dimensions_of_bonding": 3, "is_polar": false, "nearest_neighbours_Å": {"Rh–Br": 2.45, "Rb–Br": 3.55}, "neighbours": {"Rb1": "12 Br (6 at 3.63 and 6 at 3.68 Å) [RbBr₁₂ anticuboctahedron]", "Rb2": "12 Br (3 at 3.55, 6 at 3.64 and 3 at 4.01 Å) [RbBr₁₂ cuboctahedron]", "Rh": "6 Br (3 at 2.45 and 3 at 2.54 Å) [RhBr₆ octahedron, angles 85 to 92°]", "Br1": "2 Rh at 2.54 Å (78° apart) and 4 Rb (2 at 3.63 and 2 at 4.01 Å)", "Br2": "1 Rh at 2.45 Å and 4 Rb (1 at 3.55, 2 at 3.64 and 1 at 3.68 Å)"}, "shortest_distances_of_other_pairs_Å": {"Rh–Rh": 3.19}, "lowest_mixture_of_other_formulas": [{"formula": "Rb3RhBr6", "space_group": "Pnma", "share_of_atoms": 0.714, "formation_energy_eV_per_atom": -1.433, "structure_is_by_analogy": true}, {"formula": "RhBr3", "space_group": "C2/m", "share_of_atoms": 0.286, "formation_energy_eV_per_atom": -0.563, "structure_is_from": "the Materials Project"}], "energy_above_that_mixture_meV_per_atom": -19}, "structure": {"cell": {"a": 7.25, "c": 18.469}, "sites": [["Rb", "2b", 0, 0, 0.25], ["Rb", "4f", "1/3", "2/3", 0.0687], ["Rh", "4f", "1/3", "2/3", 0.6637], ["Br", "6h", 0.5087, 0.0174, 0.25], ["Br", "12k", 0.172, 0.344, 0.589]], "relaxed_in": "r²SCAN+rVV10", "before_relaxation": {"source": "a guess, made by putting other elements into another crystal's structure, and relaxing or resizing it with learned potentials", "space_group": "P6_3/mmc", "cell": {"a": 7.365, "c": 18.819}, "sites": [["Rb", "2b", 0, 0, 0.25], ["Rb", "4f", "1/3", "2/3", 0.063], ["Rh", "4f", "1/3", "2/3", 0.6664], ["Br", "6h", 0.5094, 0.0188, 0.25], ["Br", "12k", 0.1742, 0.3484, 0.5922]]}}, "notes_on_the_results": {"notes": ["Through its 6 Br, Rh shares a face with 1 Rh. That count leaves out Rb.", "No moments survive from a start with parallel spins.", "The band gap is direct, at M."], "on_the_method": {"known_error": "On compounds with a large volume per atom in our tests, it missed measured formation enthalpies by 0.06 eV per atom and volumes by 1.7% on average. Its competing phases and elements may have used any of our builds. Put on one zero, their energies agreed within 0.13 meV per atom in nine of ten, but about one magnetic run in fifty ended in another state."}}, "run_times": {"relaxation_and_ground_state": ["The learned potential PET-MAD, first guess at the structure, which DFT may not use (28 atoms): 10 s on 4 vCPUs (AMD EPYC).", "r²SCAN+rVV10 single point, 2 runs (28 atoms): 6 s (50 k-points) and 24 s (18 k-points, spin-polarised) on 16 vCPUs.", "r²SCAN+rVV10 relaxation (28 atoms, 18 k-points, 6 steps): 20 s on 16 vCPUs (Intel Xeon).", "r²SCAN+rVV10 single point with band energies, 2 runs (28 atoms, 32 k-points): 22 s (bands at 5 k-points) and 38 s (bands at 27 k-points) on 16 vCPUs (Intel Xeon).", "Together these used 30 vCPU-minutes."]}}